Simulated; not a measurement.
{"formula": "La2Pd4Si3P", "space_group": "P4mm", "property": "electric field gradients and quadrupole couplings", "method": {"name": "r²SCAN", "program": "dft", "known_error": "In our tests on 74 crystals, 83 quadrupole couplings of various elements lay typically 10% from the measured ones, and within 25% four times in five, though small ones can be far off."}, "notes": ["The gradients are for atoms at rest. Vzz is the tensor's principal value of largest size. A coupling is the size of eQVzz/h, for the isotope's tabulated quadrupole moment Q (Stone, IAEA, INDC(NDS)-0833, 2021). A site's number counts its element's sites in the structure's order."], "caution": "Some of these results are doubtful; see the notes after them.", "values": {"sites": {"La1": {"Vzz_1e21_V_per_m2": -2.32, "asymmetry": 0.0, "Vzz_axis": "along c", "isotope": "139La", "quadrupole_coupling_size_MHz": 11.5, "highest_NQR_line_MHz": 2.47}, "La2": {"Vzz_1e21_V_per_m2": 1.88, "asymmetry": 0.0, "Vzz_axis": "along c", "isotope": "139La", "quadrupole_coupling_size_MHz": 9.35, "highest_NQR_line_MHz": 2.0}, "Pd1": {"Vzz_1e21_V_per_m2": null}, "Pd2": {"Vzz_1e21_V_per_m2": null}, "Si1": {"Vzz_1e21_V_per_m2": 0.92, "asymmetry": 0.0}, "Si2": {"Vzz_1e21_V_per_m2": 1.41, "asymmetry": 0.0}, "Si3": {"Vzz_1e21_V_per_m2": 2.47, "asymmetry": 0.0}, "P": {"Vzz_1e21_V_per_m2": 3.97, "asymmetry": 0.0}}}, "structure": {"cell": {"a": 4.262, "c": 9.975}, "sites": [["La", "1a", 0, 0, 0], ["La", "1b", 0.5, 0.5, 0.4932], ["Pd", "2c", 0.5, 0, 0.2447], ["Pd", "2c", 0.5, 0, 0.748], ["Si", "1a", 0, 0, 0.3759], ["Si", "1a", 0, 0, 0.6161], ["Si", "1b", 0.5, 0.5, 0.8718], ["P", "1b", 0.5, 0.5, 0.1057]], "relaxed_in": "r²SCAN", "starting_structure": "a calculated one, made by putting other elements into a structure from the Materials Project or the Crystallography Open Database and relaxing it with the learned potential PET-OMat"}, "ground_state": {"method": "r²SCAN", "program": "dft", "energy_above_hull_meV_per_atom": 39, "magnetic_order": "none"}, "notes_on_the_results": {"notes": ["In 10²¹ V/m², Vzz comes out as +1.77 (asymmetry 0.76) at Pd1 and −1.33 (asymmetry 0.53) at Pd2. That isn't given as a value, since it's what is left of large parts that cancel, on which our codes have disagreed.", "At Si1, Si2, Si3 and P, a coarser mesh of k-points may change the gradient by up to a quarter, or by 0.04 × 10²¹ V/m² where it is small."]}, "run_times": {"this_property": ["r²SCAN single point with electric field gradients (10 atoms, 2,250 k-points): 26 s on 16 vCPUs (AMD EPYC).", "r²SCAN single point with electric field gradients (10 atoms, 1,024 k-points): 47 s on 4 vCPUs (AMD EPYC).", "Together these used 10 vCPU-minutes."]}}